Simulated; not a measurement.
{"formula": "CaMgNi3B", "space_group": "P6/mmm", "property": "electric field gradients and quadrupole couplings", "method": {"name": "r²SCAN", "program": "our DFT code", "known_error": "In our tests on 74 crystals, 83 quadrupole couplings of various elements lay typically 10% from the measured ones, and within 25% four times in five, though small ones can be far off."}, "notes": ["The gradients are for atoms at rest. Vzz is the tensor's principal value of largest size. A coupling is the size of eQVzz/h, for the isotope's tabulated quadrupole moment Q (Stone, IAEA, INDC(NDS)-0833, 2021). A site's number counts its element's sites in the structure's order.", "The gradient at Ni is less sure than the known error says. In our repeats of gradients over 0.3 × 10²¹ V/m² that passed our other checks, our DFT code's and VASP's sizes differed by over a quarter at 17 of 48 sites of Ni and 12 of 44 of Ir, against 4% of all others."], "caution": "Some of these results are doubtful; see the notes after them.", "values": {"sites": {"Ca1": {"Vzz_1e21_V_per_m2": null}, "Ca2": {"Vzz_1e21_V_per_m2": 3.98, "asymmetry": 0.0, "isotope": "43Ca", "quadrupole_coupling_size_MHz": 3.93, "highest_NQR_line_MHz": 0.842}, "Mg": {"Vzz_1e21_V_per_m2": -2.29, "asymmetry": 0.0, "isotope": "25Mg", "quadrupole_coupling_size_MHz": 11.0, "highest_NQR_line_MHz": 3.3}, "Ni": {"Vzz_1e21_V_per_m2": 1.28, "asymmetry": 0.26, "isotope": "61Ni", "quadrupole_coupling_size_MHz": 5.02, "highest_NQR_line_MHz": 2.54}, "B": {"Vzz_1e21_V_per_m2": -0.29, "asymmetry": 0.0, "Vzz_axis": "along c", "isotope": "11B", "quadrupole_coupling_size_MHz": 0.282, "highest_NQR_line_MHz": 0.141}}}, "structure": {"cell": {"a": 5.251, "c": 6.927}, "sites": [["Ca", "1a", 0, 0, 0], ["Ca", "1b", 0, 0, 0.5], ["Mg", "2c", "1/3", "2/3", 0], ["Ni", "6i", 0.5, 0, 0.3123], ["B", "2d", "1/3", "2/3", 0.5]], "relaxed_in": "r²SCAN", "starting_structure": "a calculated one, made by putting other elements into a structure from the Materials Project or the Crystallography Open Database and relaxing it with the learned potential PET-OMat"}, "ground_state": {"method": "r²SCAN", "program": "our DFT code", "energy_above_hull_meV_per_atom": 0, "magnetic_order": "none"}, "notes_on_the_results": {"notes": ["In 10²¹ V/m², Vzz comes out as +0.05 (asymmetry 0.00) at Ca1. That isn't given as a value, since it changes much with the k-points.", "By Löwdin's projections, B's p orbital along the axis of Vzz holds 1.01 electrons, and the two across it 0.95 each on average. These counts move charge from anions to cations, so they compare only between sites with like neighbours, and to about 0.03 electron. In our tests an imbalance of under 0.2 electron followed the gradient poorly.", "At Ca2, Mg and Ni, a coarser mesh of k-points may change the gradient by up to a quarter, or by 0.04 × 10²¹ V/m² where it is small."]}, "run_times": {"this_property": ["Our DFT code, r²SCAN single point with electric field gradients (12 atoms, 1,296 k-points): 11 s on 16 vCPUs (AMD EPYC).", "Our DFT code, r²SCAN single point with electric field gradients (12 atoms, 700 k-points): 10 s on 4 vCPUs (AMD EPYC).", "Our DFT code, r²SCAN single point (12 atoms, 700 k-points): 17 s on 4 vCPUs (AMD EPYC).", "Together these used 4.7 vCPU-minutes."]}}